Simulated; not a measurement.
{"material": "amorphous SiO₂/largely crystalline HfO₂ with an oxide layer of 50% Ge and 50% Tl", "family": "dipole layers between amorphous silica and largely crystalline hafnia", "design": {"dopant": "Tl", "codopant": "Ge", "share": 50}, "added_cations_1e14_per_cm2": {"Ge": 3.63, "Tl": 3.63}, "method": "Learned potentials made this structure. NEP89 quenched the two films, and PET-MAD relaxed them, and then, with every mass set to 25 u, melted the middle of the stack at 5000 K, held it at 3200 K for 4.5 ps, cooled it to 1400 K in 9 ps and then to 100 K, and relaxed it. r²SCAN at 500 eV (PAW, Γ point, dipole correction) then relaxed it for up to 12 steps, towards 0.12 eV/Å. Atoms tagged 0 stayed where the potentials put them, and those tagged 2 moved as one body. The undoped stacks' and crystalline oxides' values were calculated beforehand in the DFT code, with the same PAW files. A threshold shift is the vacuum step of a blank, which is the same stack with a layer of HfO₂, less this stack's.", "check_against_measurements": "This method missed its check: for six elements, differences between mean shifts were 0.32 V off, where 0.25 was allowed and predicting no change gives 0.44. That supports a large change's direction, and not its size. The other quantities are unchecked. No measured shift was compared for Ge. No measured shift was compared for Tl.", "limits": "There is no silicon channel, gate metal or fixed charge, and the layer was put at the interface by hand. The potentials have no explicit long-range electrostatics. PET-MAD's energies favour large dipoles more than r²SCAN's do, so it probably exaggerates differences between layers. The slab's free faces can set its gap. The melt's height is fixed by an assumed volume for each oxide, which the added thickness mostly repeats.", "note": "This is one small glass. Its step scatters from glass to glass by 0.6 to 1.2 V, depending on the layer, so only the mean of many is a prediction. A state's shares are as the DFT code divides it among the atoms, and another division would give other shares.", "zero_of_the_shifts": "The blank only adds HfO₂ to HfO₂, which should shift nothing, yet its vacuum step lies 0.26 ± 0.05 V from that of the stack with no layer, for an unknown cause. So the zero of these shifts is unsure by about that much, and those from the blank were mostly more negative than the measured ones.", "threshold_shift_of_all_cells_V": {"mean": -0.809, "standard_error": 0.084, "cells": 128, "mean_from_the_stack_with_no_layer": -0.544}, "r2SCAN": {"vacuum_step_hafnia_less_silica_eV": -0.295, "slab_gap_eV": 3.442, "highest_filled_state_shares": {"Si": 0.0, "O": 0.61, "Hf": 0.01, "Ge": 0.03, "Tl": 0.35}, "lowest_empty_state_shares": {"Si": 0.01, "O": 0.33, "Hf": 0.01, "Ge": 0.04, "Tl": 0.6}, "threshold_shift_V": -1.245, "largest_force_left_eV_per_angstrom": 0.311, "dopants": {"Ge": {"effective_coordination_number": 3.94, "oxygen_bond_angstrom": 1.749, "share_of_its_oxygens_on_Si": 0.4, "share_of_its_oxygens_on_Hf": 0.4}, "Tl": {"effective_coordination_number": 3.24, "oxygen_bond_angstrom": 2.614, "share_of_its_oxygens_on_Si": 0.29, "share_of_its_oxygens_on_Hf": 0.57}}, "Si_O_Si_bridges": 44, "oxygens_on_one_Si": 8, "O_O_bonds": 0}, "structure_from_the_learned_potentials": {"cell_angstrom": [10.5, 10.5, 30.0], "elements": "Si O Si O O O O Si Si Si O Si Si O O O O O Si O O O Si Si O O Si O O Si Si O Si O O O O O Si O O Si O O O O O Si Si O O O O Si Si O O O O O O Si Si O O O O Si O Si O O O Hf Hf O Hf Hf O Hf Hf O O O O O O O O O Hf Hf Hf O O O O O O O Hf Hf Hf Hf O O O O Hf O O O Hf O O Hf O O O O O Hf O O O O O Hf O O O O Hf O Hf Hf Hf Hf O O O O O Hf Ge O O Ge Tl O O O Tl O Ge O Tl O O Tl O Ge", "tags": "111110010000110110011101010101100001001110000101001011000001110010111011222111211211211111222111121211121212111112122212112122121112111112111221111111111111111111", "positions_angstrom": [[6.456, 6.812, 10.106], [1.917, 1.482, 12.942], [1.987, 4.577, 11.078], [5.606, 5.26, 13.726], [7.251, 0.497, 10.158], [4.228, 0.771, 6.412], [3.615, 0.023, 8.767], [10.478, 6.391, 10.542], [8.544, 1.323, 6.528], [1.654, 8.799, 7.032], [7.317, 7.693, 6.509], [6.32, 3.353, 6.564], [6.687, 6.255, 13.053], [7.876, 3.315, 10.063], [10.498, 6.438, 8.953], [6.851, 5.925, 11.442], [9.63, 5.106, 10.957], [3.289, 8.769, 6.863], [4.272, 9.977, 7.382], [6.797, 8.334, 10.556], [10.298, 2.227, 11.345], [8.72, 3.849, 13.015], [1.027, 1.058, 6.243], [6.31, 3.138, 9.606], [3.034, 5.487, 8.429], [5.68, 2.26, 10.86], [7.544, 6.204, 7.152], [10.027, 7.782, 11.212], [8.376, 9.32, 8.392], [5.205, 3.797, 14.331], [6.623, 1.1, 11.524], [3.107, 3.1, 7.538], [0.102, 6.146, 7.374], [7.594, 2.522, 5.979], [7.888, 10.376, 6.112], [5.88, 10.303, 12.201], [9.104, 5.886, 6.845], [1.35, 9.315, 8.574], [2.244, 2.913, 13.671], [9.721, 10.266, 10.286], [1.457, 6.117, 11.128], [2.081, 4.222, 8.073], [1.308, 1.248, 7.849], [0.946, 4.78, 7.066], [2.177, 1.953, 5.465], [1.592, 3.939, 12.528], [8.712, 1.345, 8.172], [6.745, 8.918, 12.074], [7.343, 9.203, 7.112], [6.665, 4.953, 6.572], [5.301, 3.683, 15.91], [1.139, 9.95, 5.985], [6.204, 2.658, 13.759], [4.171, 5.418, 9.617], [8.544, 0.18, 9.296], [5.803, 9.532, 7.504], [6.145, 2.661, 8.042], [0.892, 7.412, 6.724], [7.179, 6.339, 8.731], [7.923, 1.449, 12.468], [1.53, 3.858, 9.636], [0.87, 1.078, 11.75], [2.012, 0.276, 8.96], [4.918, 3.121, 5.727], [3.576, 4.77, 10.981], [10.025, 1.533, 5.883], [1.796, 0.752, 10.466], [9.687, 9.297, 11.593], [5.477, 4.498, 9.436], [3.613, 2.255, 6.238], [4.84, 6.87, 9.838], [1.993, 9.908, 18.325], [1.853, 9.744, 22.686], [8.859, 8.072, 23.816], [0.12, 5.636, 22.208], [10.421, 6.43, 20.275], [8.889, 2.758, 21.581], [8.999, 2.672, 17.531], [8.868, 4.646, 22.713], [3.734, 5.786, 18.305], [5.33, 8.121, 20.144], [7.11, 6.827, 23.944], [8.585, 4.474, 18.346], [7.151, 1.193, 21.373], [5.357, 1.68, 23.39], [5.234, 1.928, 19.652], [7.109, 9.068, 20.504], [7.048, 1.817, 17.743], [0.266, 9.073, 20.379], [5.468, 4.545, 18.644], [3.6, 0.345, 23.223], [7.101, 0.344, 23.235], [5.356, 8.081, 23.81], [3.433, 8.983, 20.244], [3.603, 3.714, 21.168], [9.869, 6.147, 16.105], [0.072, 1.313, 17.479], [3.611, 9.267, 24.526], [8.1, 8.529, 15.689], [8.86, 1.676, 23.406], [0.118, 0.439, 19.397], [1.834, 2.539, 17.228], [3.604, 0.42, 19.374], [3.62, 5.639, 22.206], [3.727, 6.432, 20.264], [1.858, 1.68, 23.388], [5.439, 7.182, 18.392], [1.848, 7.173, 22.009], [7.049, 5.807, 18.389], [3.544, 1.113, 21.367], [8.672, 7.104, 18.422], [6.998, 6.051, 16.4], [1.865, 2.711, 21.547], [5.37, 4.653, 22.703], [8.595, 2.493, 15.483], [0.098, 0.342, 23.233], [5.35, 7.172, 22.004], [3.609, 6.825, 23.947], [3.668, 1.397, 17.477], [0.105, 9.262, 24.535], [1.851, 1.818, 19.482], [7.122, 0.497, 19.447], [7.099, 9.265, 24.535], [1.812, 5.826, 18.872], [1.869, 4.65, 22.705], [0.11, 6.821, 23.953], [7.128, 3.71, 21.172], [7.124, 5.637, 22.206], [0.135, 3.729, 21.151], [0.347, 3.872, 17.521], [3.222, 3.94, 17.61], [5.358, 9.745, 22.674], [5.154, 2.792, 17.693], [0.631, 7.791, 18.041], [10.344, 5.796, 18.15], [8.887, 8.12, 20.112], [5.363, 2.766, 21.584], [1.855, 8.076, 23.815], [9.005, 1.956, 19.549], [8.838, 9.977, 18.958], [0.122, 1.164, 21.379], [8.862, 7.169, 22.008], [8.853, 9.74, 22.689], [1.748, 7.68, 19.992], [9.075, 3.514, 11.34], [8.307, 9.245, 12.431], [8.087, 6.325, 13.848], [8.315, 6.829, 15.567], [5.709, 8.84, 16.292], [7.077, 6.438, 20.349], [3.787, 3.347, 13.705], [3.184, 7.38, 17.103], [3.064, 9.324, 13.642], [1.71, 2.848, 15.184], [7.934, 2.566, 13.904], [0.323, 10.142, 12.412], [1.207, 6.184, 14.58], [6.08, 7.809, 13.054], [1.529, 9.008, 15.47], [9.732, 10.223, 15.241], [5.402, 9.97, 18.92], [1.882, 8.581, 17.092]]}, "structure_after_r2SCAN": {"cell_angstrom": [10.5, 10.5, 30.0], "elements": "Si O Si O O O O Si Si Si O Si Si O O O O O Si O O O Si Si O O Si O O Si Si O Si O O O O O Si O O Si O O O O O Si Si O O O O Si Si O O O O O O Si Si O O O O Si O Si O O O Hf Hf O Hf Hf O Hf Hf O O O O O O O O O Hf Hf Hf O O O O O O O Hf Hf Hf Hf O O O O Hf O O O Hf O O Hf O O O O O Hf O O O O O Hf O O O O Hf O Hf Hf Hf Hf O O O O O Hf Ge O O Ge Tl O O O Tl O Ge O Tl O O Tl O Ge", "tags": "111110010000110110011101010101100001001110000101001011000001110010111011222111211211211111222111121211121212111112122212112122121112111112111221111111111111111111", "positions_angstrom": [[6.377, 6.851, 10.052], [1.658, 1.501, 12.968], [1.93, 4.608, 11.019], [4.87, 5.627, 13.561], [7.289, 0.566, 10.18], [4.228, 0.771, 6.412], [3.615, 0.023, 8.767], [10.428, 6.392, 10.536], [8.544, 1.323, 6.528], [1.654, 8.799, 7.032], [7.317, 7.693, 6.509], [6.32, 3.353, 6.564], [6.182, 6.37, 12.963], [7.77, 3.367, 10.1], [10.498, 6.438, 8.953], [6.596, 5.959, 11.417], [9.583, 5.092, 10.892], [3.289, 8.769, 6.863], [4.272, 9.977, 7.382], [6.749, 8.369, 10.468], [10.112, 2.118, 11.233], [8.798, 3.868, 13.01], [1.027, 1.058, 6.243], [6.238, 3.184, 9.581], [3.034, 5.487, 8.429], [5.515, 2.256, 10.712], [7.544, 6.204, 7.152], [9.886, 7.728, 11.256], [8.376, 9.32, 8.392], [4.757, 4.128, 14.216], [6.47, 1.166, 11.442], [3.107, 3.1, 7.538], [0.102, 6.146, 7.374], [7.594, 2.522, 5.979], [7.888, 10.376, 6.112], [5.71, 10.366, 12.04], [9.104, 5.886, 6.845], [1.35, 9.315, 8.574], [1.86, 2.971, 13.639], [9.713, 10.185, 10.253], [1.42, 6.154, 11.09], [2.081, 4.222, 8.073], [1.308, 1.248, 7.849], [0.946, 4.78, 7.066], [2.177, 1.953, 5.465], [1.37, 3.916, 12.362], [8.712, 1.345, 8.172], [6.589, 9.001, 11.964], [7.343, 9.203, 7.112], [6.665, 4.953, 6.572], [4.912, 4.025, 15.787], [1.139, 9.95, 5.985], [5.922, 3.33, 13.414], [4.134, 5.454, 9.619], [8.544, 0.18, 9.296], [5.803, 9.532, 7.504], [6.145, 2.661, 8.042], [0.892, 7.412, 6.724], [7.179, 6.339, 8.731], [7.578, 1.644, 12.532], [1.496, 3.858, 9.597], [0.732, 1.031, 11.717], [2.012, 0.276, 8.96], [4.918, 3.121, 5.727], [3.526, 4.791, 10.97], [10.025, 1.533, 5.883], [1.731, 0.736, 10.47], [9.568, 9.261, 11.582], [5.427, 4.545, 9.373], [3.613, 2.255, 6.238], [4.77, 6.925, 9.756], [1.117, 10.439, 18.223], [0.959, 10.276, 22.542], [7.965, 8.605, 23.672], [-0.774, 6.168, 22.064], [9.552, 6.963, 20.141], [7.993, 3.295, 21.457], [8.169, 3.178, 17.478], [7.974, 5.179, 22.569], [2.866, 6.303, 18.124], [4.46, 8.632, 19.993], [6.216, 7.36, 23.8], [7.728, 5.005, 18.212], [6.26, 1.733, 21.242], [4.463, 2.212, 23.246], [4.374, 2.455, 19.52], [6.238, 9.588, 20.366], [6.221, 2.291, 17.645], [-0.591, 9.594, 20.257], [4.611, 5.069, 18.47], [2.706, 0.877, 23.079], [6.207, 0.876, 23.091], [4.462, 8.613, 23.666], [2.56, 9.505, 20.121], [2.711, 4.251, 21.026], [9.074, 6.579, 16.077], [-0.77, 1.806, 17.372], [2.717, 9.799, 24.382], [7.475, 8.928, 15.209], [7.966, 2.209, 23.262], [-0.736, 0.941, 19.283], [1.02, 2.993, 17.163], [2.75, 0.933, 19.256], [2.726, 6.171, 22.062], [2.862, 6.957, 20.106], [0.964, 2.213, 23.244], [4.567, 7.7, 18.232], [0.954, 7.706, 21.865], [6.189, 6.348, 18.248], [2.653, 1.654, 21.225], [7.81, 7.641, 18.288], [6.134, 6.738, 16.262], [0.972, 3.251, 21.418], [4.476, 5.185, 22.559], [7.902, 3.021, 15.469], [-0.796, 0.875, 23.089], [4.456, 7.705, 21.86], [2.715, 7.358, 23.803], [2.843, 1.911, 17.37], [-0.789, 9.795, 24.391], [0.996, 2.376, 19.321], [6.249, 1.01, 19.334], [6.205, 9.798, 24.391], [0.969, 6.315, 18.732], [0.975, 5.183, 22.561], [-0.784, 7.354, 23.809], [6.236, 4.249, 21.03], [6.23, 6.169, 22.062], [-0.76, 4.266, 21.009], [-0.457, 4.364, 17.366], [2.43, 4.471, 17.298], [4.464, 10.278, 22.53], [4.343, 3.297, 17.567], [-0.234, 8.307, 17.937], [9.504, 6.286, 18.058], [8.028, 8.655, 19.975], [4.471, 3.304, 21.454], [0.961, 8.608, 23.671], [8.142, 2.469, 19.457], [7.981, 10.502, 18.838], [-0.729, 1.699, 21.241], [7.968, 7.702, 21.864], [7.959, 10.272, 22.545], [0.896, 8.205, 19.859], [9.033, 3.513, 11.311], [8.153, 9.31, 12.356], [7.487, 6.256, 13.902], [7.588, 7.234, 15.435], [5.104, 9.254, 16.071], [6.171, 6.962, 20.196], [3.394, 3.366, 13.797], [2.318, 7.927, 16.965], [2.382, 9.084, 13.825], [1.053, 3.1, 15.026], [7.556, 2.921, 13.814], [0.194, 10.101, 12.41], [-0.05, 5.676, 14.32], [5.786, 7.957, 12.887], [0.706, 9.636, 15.388], [9.03, 10.742, 14.994], [4.527, 10.487, 18.805], [1.0, 9.102, 16.982]]}, "run_times": ["melt and quench of 2 cells with the learned potential PET-MAD, 64 runs (162 atoms): 2,270 to 5,699 s each on 4 vCPUs (AMD EPYC, Intel Xeon).", "r²SCAN relaxation, 128 runs (162 atoms): 89 to 699 s each on 16 vCPUs (AMD EPYC, Intel Xeon).", "HSE06 single point, 4 runs (162 atoms): 408 to 1,136 s each on 16 vCPUs (AMD EPYC, Intel Xeon)."]}